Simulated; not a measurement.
{"formula": "Zr3C2Bi", "space_group": "P6_3/mmc", "property": "optical response and colour of a metal", "method": {"name": "r²SCAN", "program": "dft", "known_error": "In our tests on 21 metals, its reflectance near 633 nm missed the measured one by 4 percentage points in the median, but by 19 to 28 in copper, TiN and AuAl₂, and in an earlier test by 38 in VN."}, "notes": ["The spectrum is that of independent particles, without local fields or spin–orbit coupling. The free electrons' damping isn't calculated, but taken as 0.1 eV. The transitions between bands are smeared by 0.1 eV, and their lifetimes, which would smooth peaks and dips, are left out.", "A reflectance is a flat surface's at normal incidence, and the colour is that of its mirror reflection in daylight. They and ε are means over polarisations. The film is free-standing and has that mean ε, and the sunlight is AM1.5G. The sphere is far smaller than the wavelength, and a value for a range is a mean over photon energy. The dip is the lowest clear local minimum from 390 to 750 nm, and its place is only rough.", "The lowest plasmon is taken as the first energy at which ε₁ rises through zero with an ε₂ under 2, or under 5 if that zero is sharp. The strongest peak of energy loss can lie far higher. Over 8 eV ε₁ often grazes zero, so the plasmon can be many eV wide, and another zero could have counted. Its energy hasn't been tested against measurement."], "structure": {"cell": {"a": 3.424, "c": 19.898}, "sites": [["Zr", "2a", 0, 0, 0], ["Zr", "4f", "1/3", "2/3", 0.127], ["C", "4f", "1/3", "2/3", 0.5702], ["Bi", "2b", 0, 0, 0.25]], "relaxed_in": "r²SCAN", "starting_structure": "a calculated one from the Open Quantum Materials Database"}, "values": {"unscreened_plasma_energy_of_free_electrons_eV": 5.11, "least_unscreened_plasma_energy_over_polarisations_eV": 2.8, "polarisation_of_plasmon_and_onset": "across c", "lowest_plasmon_eV": 18.61, "interband_onset_eV": null, "reflectance_percent": {"450 nm": 41, "550 nm": 49, "633 nm": 59, "650 nm": 60}, "permittivity_at_633_nm": {"ε1": -6.3, "ε2": 15}, "dip_in_reflectance": {"wavelength_nm": 480, "reflectance_percent": 40}, "interband_ε2": {"0.5 eV": 60, "0.75 eV": 36, "1 eV": 25, "1.25 eV": 24, "1.5 eV": 24, "2 eV": 14, "3 eV": 13, "5 eV": 10}, "plasmonic_quality_−ε1/ε2_at_633_nm": 0.41, "colour_CIELAB": {"L*": 76, "a*": 7, "b*": 9, "C*": 11}, "sunlight_absorbed_by_an_opaque_piece_percent": 41, "daylight_through_a_10_nm_film_percent": 36, "width_of_hyperbolic_range_eV": 0.0, "absorption_of_a_small_sphere_in_water_um2_per_um3": {"400 to 700 nm": 18, "700 to 1350 nm": 5.3}, "mean_interband_ε2_from_800_to_2500_nm": 31}, "ground_state": {"method": "r²SCAN", "program": "dft", "energy_above_hull_meV_per_atom": 0, "magnetic_order": "none"}, "notes_on_the_results": {"notes": ["The free electrons' plasma energy is 5.11 eV (5.9 across c and 2.8 along c). The plasmon is given for light polarised across c, where the crystal conducts best. That polarisation's ε₁ first rises through zero at 2.47 eV, but with an ε₂ of 10 that is too damped to count as a plasmon. The lowest zero that is sharp, or has little loss, is the plasmon at 18.61 eV.", "Up to 8 eV, the mean ε₂ of the transitions between bands has a local peak of 13 at 3.0 eV. For light polarised across c, the ε₂ of the transitions between bands is already over 1 at 0.3 eV, the lowest energy that is looked at, so no onset is given. A clear window, in which it stays under 1 just above the plasmon, is looked for only where the plasmon lies under 5 eV.", "The absorption of a small sphere of it in water has no strong, clear peak between 0.5 and 5 eV, but rises to 50 μm² per μm³ by 5 eV. The sphere's plasmon needs ε₁ near −3.5 and a small ε₂.", "From 3.89 eV to 4.89 eV, ε₁ is negative for one polarisation and positive for another, and that is the widest of several such stretches. But to count as hyperbolic it has to be larger in size than ε₂ in both, and no such range is 0.05 eV wide. Within that stretch it comes nearest at 4.55 eV, where ε is −1.2 + 10i across c and 1.8 + 14i along c."]}, "run_times": {"this_property": ["r²SCAN single point with independent-particle optics (12 atoms, 507 k-points, 152 bands, k·p interpolation between the k-points): 1.7 min on 4 vCPUs (AMD EPYC)."]}}